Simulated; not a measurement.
{"formula": "Co3Si4", "space_group": "C2/m", "property": "relaxed structure and formation energy", "method": {"name": "r²SCAN", "program": "our DFT code", "known_error": "On magnetic metals in our tests, it missed measured formation enthalpies by 0.08 eV per atom and volumes by 2% on average. Its competing phases and elements may have used one too. Put on one zero, their energies agreed within 0.13 meV per atom in nine of ten, but about one magnetic run in fifty ended in another state."}, "notes": ["A learned potential took the relaxation's first steps, and DFT finished it. No distortion of lower symmetry was looked for, except any that an order of spins or orbitals brings, so the crystal may be unstable against one.", "The hull is built from a list of measured and predicted phases of these elements, in the same method. Most of those were relaxed by a learned potential and then loosely by DFT, which in a few left the potential's cell as it was.", "In our tests the cohesive energies of 22 transition metals missed by 0.4 eV per atom on average, and a compound carries its elements' errors in proportion.", "The states at the Fermi level are averaged over about 0.1 eV.", "A label such as Co1 counts that element's sites, in the structure's order.", "The formation energy is relative to ferromagnetic fcc Co (lower in r²SCAN than its usual form) and diamond Si.", "r²SCAN puts the magnetic metals Cr, Fe and Co too low in energy beside many of their compounds, so one that has been made can seem unstable, most of all where that element is among its competing phases. In our tests, the formation energies of CoSb, Co₂P, Zr₂Co, HfCo₂, FeGe, FeSi and Cr₃Si lay about 0.1 to 0.2 eV per atom above measured ones, but those of Pt's alloys with Cr or Fe (CrPt₃, FePt, FePt₃ and Fe₃Pt) lay about as far below."], "caution": "Some of these results are doubtful; see the notes after them.", "values": {"formation_energy_eV_per_atom": -0.21, "energy_above_hull_meV_per_atom": 235, "cohesive_energy_eV_per_atom": 4.9, "band_gap_eV": 0.0, "states_at_fermi_level_per_eV_per_atom": 0.59, "unenhanced_sommerfeld_coefficient_mJ_per_K2_per_mol_of_atoms": 1.4, "density_g_per_cm3": 5.54, "volume_Å3_per_atom": 12.37, "magnetic_order": "antiferromagnetic", "kind_of_order_is_decided_in_this_method": true, "net_moment_μB_per_formula_unit": 0.0, "dimensions_of_bonding": 3, "is_polar": false, "nearest_neighbours_Å": {"Co–Si": 2.27}, "neighbours": {"Co1": "6 Si (2 at 2.27 and 4 at 2.32 Å) and 2 Co at 2.45 Å", "Co2": "7 Si at 2.28 to 2.54 Å and 3 Co (2 at 2.37 and 1 at 2.45 Å)", "Si1": "5 Co at 2.27 to 2.40 Å and 2 Si at 2.63 Å", "Si2": "5 Co (2 at 2.32, 2 at 2.39 and 1 at 2.54 Å) and 1 Si at 2.41 Å"}, "lowest_mixture_of_other_formulas": [{"formula": "CoSi", "space_group": "P2_13", "share_of_atoms": 0.571, "formation_energy_eV_per_atom": -0.479, "structure_is_from": "the Materials Project"}, {"formula": "CoSi2", "space_group": "Fm-3m", "share_of_atoms": 0.429, "formation_energy_eV_per_atom": -0.401, "structure_is_from": "the Materials Project"}], "energy_above_that_mixture_meV_per_atom": 235}, "structure": {"cell": {"a": 10.835, "b": 3.564, "c": 4.62, "beta": 103.82}, "sites": [["Co", "2a", 0, 0, 0], ["Co", "4i", 0.2136, 0, 0.3327], ["Si", "4i", 0.1795, 0, 0.8272], ["Si", "4i", 0.4346, 0, 0.6771]], "relaxed_in": "r²SCAN", "before_relaxation": {"source": "a guess, made by putting other elements into a known structure and scaling its cell", "space_group": "C2/m", "cell": {"a": 10.921, "b": 3.63, "c": 4.667, "beta": 105}, "sites": [["Co", "2a", 0, 0, 0], ["Co", "4i", 0.2147, 0, 0.3369], ["Si", "4i", 0.1718, 0, 0.8123], ["Si", "4i", 0.4286, 0, 0.6864]]}}, "repeats": [{"of": "relaxation and ground state", "report": ["VASP relaxed Co₃Si₄ again in r²SCAN, from our DFT code's structure but with its own starting spins, with VASP's own PAW files and energies of the elements. Our DFT code's values are in brackets.", "It has space group C2/m, with a = 10.824 Å (10.835 Å), b = 3.567 Å (3.564 Å), c = 4.615 Å (4.620 Å), β = 103.96° (103.82°), and no atom shifted by more than 0.004 Å within the cell.", "Formation energy: −0.207 eV per atom (−0.210).", "Volume: 12.35 Å³ per atom (12.37).", "Gap: 0.00 eV (0.00).", "Net moment: 0.00 μB per formula unit (0.00).", "Largest site moment: 0.68 μB (0.65).", "Magnetism: antiferromagnetic, with no net moment. Spins are parallel out to 3.57 Å, and opposed in all of the Co2–Co2 pairs at 3.80 Å and in all at 4.61 Å. That leaves out the Co atoms with smaller moments. The moments within atomic spheres, whose radii are about 0.4 of each atom's shortest bond and so grow with it, are Co1 ±0.25, Co2 ±0.68 μB.", "This is the lowest state found from 15 collinear starts. On the structure relaxed from parallel spins, rougher runs with fewer k-points give the states these energies in meV per magnetic atom, by the share of pairs that are opposed: this order (none of Co2–Co2 at 2.36 Å, none of Co1–Co1 at 3.57 Å and all of Co2–Co2 at 3.80 Å), −8.9; parallel, 0; half of Co2–Co2 at 2.36 Å and half at 3.80 Å (0.3 μB on only 2/3 of the Co), +3.1. With each relaxed and with the full k-points, this state lies 10.9 meV per magnetic atom below parallel spins. The list leaves out further states, from +13.8 up. The atoms that count as magnetic here are 2/3 of the Co."], "run_times": {"this_calculation": ["The learned potential PET-OMat, finite-difference Hessian to precondition DFT's relaxation, 3 runs: from 10 s (7 atoms) to 12 s (14 atoms) on 4 vCPUs (AMD EPYC), summing to 34 s."]}}], "notes_on_the_results": {"notes": ["Another structure of this formula, one built by analogy with a form of Rh₃Si₄, in space group Pnma, lies 159 meV per atom below the crystal. That structure has a formation energy of −0.370 eV per atom and 11.9 Å³ per atom, and is listed with 28 atoms in its primitive cell. On its own mesh of k-points, that structure's gap is zero in r²SCAN.", "DFT often gives a metal weak moments that the real one lacks, so this one's may not be real."]}, "run_times": {"relaxation_and_ground_state": ["The learned potential PET-OMat, first guess at the structure, which DFT may not use (7 atoms): 11 s on 4 vCPUs (AMD EPYC).", "Our DFT code, r²SCAN single point, 10 runs (7 atoms): from 5 s (432 k-points, light settings) to 18 s (420 k-points, spin-polarised, light settings) on 4 vCPUs (AMD EPYC), summing to 93 s.", "Our DFT code, r²SCAN single point, 14 runs: from 6 s (14 atoms, 225 k-points, spin-polarised, light settings) to 14 s (14 atoms, 576 k-points, spin-polarised) on 16 vCPUs (AMD EPYC), summing to 2.2 min.", "Our DFT code, r²SCAN relaxation, 3 runs: from 11 s (7 atoms, 450 k-points, 7 steps) to 15 s (14 atoms, 240 k-points, spin-polarised, 8 steps) on 16 vCPUs (AMD EPYC), summing to 38 s.", "Our DFT code, r²SCAN single point with band energies (14 atoms, 576 k-points, bands at 346 k-points, spin-polarised): 46 s on 16 vCPUs (AMD EPYC).", "Together these used 65 vCPU-minutes."]}}